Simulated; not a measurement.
{"formula": "C18H16N6", "space_group": "P2_1/c", "property": "Bader charges", "method": {"name": "r²SCAN+rVV10, with Bader's analysis of the density", "program": "our DFT code", "known_error": "In our tests on over 100 crystals, our DFT code's and VASP's mean charges of an element differed by 0.01 e in the median, and by about 0.3 e at most, in perchlorates, where our DFT code's match a calculation with all the electrons."}, "notes": ["Sites are numbered by element in the order of the structure's list, and are given only where an element's atoms differ by 0.05 e or more.", "A Bader charge is not an oxidation state: in a salt it's usually smaller, and in an alloy it also counts how the atoms share the space.", "Our own script averages the atoms' charges, and gives any maximum of the density on a bond between two like atoms of a non-metal or metalloid to those atoms.", "The remaining notes are on the crystal's structure and ground state.", "In a crystal of molecules, the gap in r²SCAN+rVV10 was typically 35 to 45% narrower than by G₀W₀ in our tests."], "values": {"mean_charges_e": {"C": 0.35, "H": 0.09, "N": -1.29}, "charges_of_unlike_sites_e": {"C1": -0.04, "C2": -0.05, "C3": -0.03, "C4": 1.04, "C5": 0.54, "C6": 0.56, "C7": 0.36, "C8": 0.45, "C9": 0.34, "H1": 0.07, "H2": 0.08, "H3": 0.07, "H4": 0.11, "H5": 0.06, "H6": 0.09, "H7": 0.07, "H8": 0.13, "N1": -1.25, "N2": -1.31, "N3": -1.31}, "mean_basin_volumes_Å3": {"C": 10.1, "H": 6.0, "N": 14.3}}, "structure": {"cell": {"a": 5.078, "b": 16.621, "c": 9.003, "beta": 98.18}, "sites": [["C", "4e", 0.0791, 0.1029, 0.0306], ["C", "4e", 0.0758, 0.6616, 0.2567], ["C", "4e", 0.0941, 0.1079, 0.186], ["C", "4e", 0.0945, 0.0308, 0.5277], ["C", "4e", 0.1026, 0.6509, 0.5587], ["C", "4e", 0.2538, 0.7061, 0.3556], ["C", "4e", 0.2884, 0.0563, 0.2855], ["C", "4e", 0.3153, 0.1192, 0.669], ["C", "4e", 0.4059, 0.1235, 0.5328], ["H", "4e", 0.0719, 0.6697, 0.137], ["H", "4e", 0.115, 0.6473, 0.6799], ["H", "4e", 0.2049, 0.062, 0.9781], ["H", "4e", 0.2547, 0.5067, 0.7556], ["H", "4e", 0.3916, 0.7465, 0.3114], ["H", "4e", 0.3775, 0.1539, 0.7694], ["H", "4e", 0.4922, 0.0715, 0.27], ["H", "4e", 0.4524, 0.6624, 1.0103], ["N", "4e", 0.124, 0.0613, 0.6655], ["N", "4e", 0.2674, 0.0664, 0.4436], ["N", "4e", 0.2695, 0.7019, 0.5046]], "relaxed_in": "r²SCAN+rVV10", "starting_structure": "a measured one from the Crystallography Open Database"}, "ground_state": {"method": "r²SCAN+rVV10", "program": "our DFT code", "energy_above_hull_meV_per_atom": 214, "magnetic_order": "none"}, "notes_on_the_results": {"notes": ["The basins leave out 3% of the cell, where the density is under 0.001 electrons per bohr³."]}, "run_times": {"this_property": ["Our DFT code, r²SCAN+rVV10 single point with Bader charges (80 atoms, 56 k-points): 73 s on 16 vCPUs (Intel Xeon)."]}}